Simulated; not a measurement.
{"formula": "Sr2NiRhGe2", "space_group": "Ibam", "property": "Bader charges", "method": {"name": "r²SCAN+rVV10, with Bader's analysis of the density", "program": "our DFT code", "known_error": "In our tests on over 100 crystals, our DFT code's and VASP's mean charges of an element differed by 0.01 e in the median, and by about 0.3 e at most, in perchlorates, where our DFT code's match a calculation with all the electrons."}, "notes": ["A Bader charge is not an oxidation state: in a salt it's usually smaller, and in an alloy it also counts how the atoms share the space.", "Our own script averages the atoms' charges, and gives any maximum of the density on a bond between two like atoms of a non-metal or metalloid to those atoms.", "Electrons between the atoms, as in an electride, count as an atom's unless the density has a maximum there."], "values": {"mean_charges_e": {"Sr": 1.19, "Ni": -0.23, "Rh": -0.67, "Ge": -0.74}, "mean_basin_volumes_Å3": {"Sr": 25.6, "Ni": 14.3, "Rh": 19.4, "Ge": 30.0}}, "structure": {"cell": {"a": 5.652, "b": 17.625, "c": 5.815}, "sites": [["Sr", "8j", 0.2477, 0.3472, 0], ["Ni", "4a", 0, 0, 0.25], ["Rh", "4b", 0.5, 0, 0.25], ["Ge", "8j", 0.2385, 0.0735, 0]], "relaxed_in": "r²SCAN+rVV10", "starting_structure": "a calculated one from the Alexandria database"}, "ground_state": {"method": "r²SCAN+rVV10", "program": "our DFT code", "energy_above_hull_meV_per_atom": 48, "magnetic_order": "none"}, "run_times": {"this_property": ["Our DFT code, r²SCAN+rVV10 single point with Bader charges (12 atoms, 288 k-points): 26 s on 16 vCPUs (Intel Xeon)."]}}